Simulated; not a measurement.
{"formula": "K2Zn(CN)4", "space_group": "Fd-3m", "property": "relaxed structure and ground state", "method": {"name": "revPBE", "program": "dft", "in_general": "The crystal is relaxed with density functional theory in a plane-wave PAW code, using revPBE, a GGA functional, with spin. DFT starts from a learned potential's guess (PET-MAD or PET-OMat) where that lies near the starting structure, and from the starting structure too where the guess goes far. A few collinear magnetic orders are tried wherever a moment survives, and the relaxation keeps the starting symmetry unless such an order lowers it. All this is at 0 K, for perfectly ordered crystals, without zero-point energy, spin–orbit coupling, a Hubbard U or long-range dispersion forces."}, "values": {"volume_Å3_per_atom": 24.77, "density_g_per_cm3": 1.51, "formation_energy_eV_per_atom": -0.143, "band_gap_eV": 6.14, "least_direct_gap_eV": 6.2, "magnetic_order": "none"}, "structure": {"origin_choice": 2, "cell": {"a": 12.966}, "sites": [["K", "16c", 0, 0, 0], ["Zn", "8b", 0.375, 0.375, 0.375], ["C", "32e", 0.2845, 0.2845, 0.2845], ["N", "32e", 0.2323, 0.2323, 0.2323]], "relaxed_in": "revPBE", "starting_structure": "a calculated one from the Materials Project", "before_relaxation": {"space_group": "Fd-3m", "origin_choice": 2, "cell": {"a": 12.698}, "sites": [["K", "16c", 0, 0, 0], ["Zn", "8b", 0.375, 0.375, 0.375], ["C", "32e", 0.2835, 0.2835, 0.2835], ["N", "32e", 0.2301, 0.2301, 0.2301]]}}, "notes_on_the_results": {"notes": ["Relaxed K₂Zn(CN)₄: space group Fd-3m, 22 atoms in the primitive cell, 24.77 Å³ per atom, 1.51 g/cm³", "Neighbours: K has 6 N at 3.03 Å [KN₆ octahedron, angles 81 to 99°]. Zn has 4 C at 2.03 Å [ZnC₄ tetrahedron]. C has 1 N at 1.17 Å and 1 Zn at 2.03 Å (N–C–Zn 180°). N has 1 C at 1.17 Å and 3 K at 3.03 Å.", "Formation energy: −0.143 eV per atom, from bcc K (space group Im-3m), hcp Zn (space group P6_3/mmc), graphite (space group P6_3/mmc) and N₂ molecules.", "Magnetism: no moments survive from a start with parallel spins.", "Band gap (revPBE): 6.14 eV, indirect, from X to Γ. The least direct gap is 6.20 eV, at Γ."]}, "run_times": {"this_calculation": ["The learned potential PET-MAD, first guess at the structure, which DFT may not use (22 atoms): 9 s on 4 vCPUs (AMD EPYC).", "revPBE single point, 2 runs (22 atoms): 6 s (3×3×3 k-mesh, spin-polarised) and 8 s (4×4×4 k-mesh) on 4 vCPUs (AMD EPYC).", "revPBE relaxation (22 atoms, 3×3×3 k-mesh, 6 steps): 9 s on 4 vCPUs (AMD EPYC).", "revPBE single point with band energies, 2 runs (22 atoms, 16 k-points): 7 s (bands at 12 k-points) and 18 s (bands at 22 k-points) on 4 vCPUs (AMD EPYC).", "Together these used 3.8 vCPU-minutes."]}}